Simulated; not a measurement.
{"formula": "Rh7Pt3", "space_group": "C2/m", "property": "plasma frequency and Fermi velocity", "method": {"name": "r²SCAN", "program": "The DFT code and BoltzTraP2 26.3.1", "known_error": "In our tests on 28 metals, its plasma frequencies missed the measured ones by 13% in the median and were mostly too high, most of all in the magnets Fe and FeSn, at 1.7 and 2.6 times the measured."}, "caution": "Some of these results are doubtful; see the notes after them.", "values": {"plasma_frequency_eV": null, "rms_fermi_velocity_1e5_m_per_s": null, "resistivity_times_mean_free_path_1e-16_ohm_m2": null}, "structure": {"cell": {"a": 13.858, "b": 3.84, "c": 5.434, "beta": 101.31}, "sites": [["Rh", "2a", 0, 0, 0], ["Rh", "4i", 0.2004, 0, 0.5986], ["Rh", "4i", 0.3997, 0, 0.6988], ["Rh", "4i", 0.4014, 0, 0.2008], ["Pt", "2c", 0, 0, 0.5], ["Pt", "4i", 0.1985, 0, 0.101]], "relaxed_in": "r²SCAN", "starting_structure": "a calculated one from the Alexandria database"}, "ground_state": {"method": "r²SCAN", "program": "dft", "energy_above_hull_meV_per_atom": 3, "magnetic_order": "none"}, "notes_on_the_results": {"notes": ["The sums over the Fermi surface are at 300 K, without spin–orbit coupling. The plasma frequency is Drude's, unscreened. All electrons are taken to have one mean free path λ, which isn't calculated. Correlations that make electrons heavier are left out. The figures below failed a check, so they are only a guide, and aren't given as values.", "The plasma frequency is 7.84 eV along b, 7.75 at 4° from the normal to the ab plane and 7.25 at 4° from a, with a root mean square of 7.62. The root-mean-square velocity is 4.65 × 10⁵ m/s. On their own k-mesh, these sums have 1.46 states per eV and atom at the Fermi level.", "The resistivity times λ is 4.07 × 10⁻¹⁶ Ω m² at 5° from c, 4.10 along b and 4.71 at 5° from the normal to the bc plane, with a harmonic mean of 4.27.", "These figures aren't quite converged: between the two densest k-meshes that were used, the lowest, the middle and the highest plasma frequency differ by 0.37, 0.43 and 0.47 eV, and their root mean square by 6%.", "These figures fail our check of the slopes at some points, where the interpolated ones are about 9% too shallow."]}, "run_times": {"this_property": ["r²SCAN single point with band energies, 22 runs (10 atoms, 336 k-points): from 10 s (bands at 403 k-points) to 28 s (bands at 825 k-points) on 16 vCPUs (AMD EPYC), summing to 7.6 min.", "BoltzTraP2, band interpolation and Boltzmann transport, 4 runs (10 atoms): from 6 s (13 bands, 163 irreducible k-points) to 75 s (14 bands, 3,140 irreducible k-points) on 4 vCPUs (AMD EPYC), summing to 1.7 min.", "BoltzTraP2, band interpolation and Boltzmann transport (10 atoms, 14 bands, 8,251 irreducible k-points): 3.5 min on 32 vCPUs (AMD EPYC).", "Together these used 4.0 vCPU-hours."]}}